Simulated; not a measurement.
{"formula": "ScSi", "space_group": "Cmcm", "property": "orbital make-up of the electronic states", "method": {"name": "r²SCAN, with Löwdin's projections of the states", "program": "our DFT code", "known_error": "In our tests on 61 crystals, our DFT code and VASP agreed within 0.05 eV on a centre and 1 point on a share nine times in ten, but another choice of orbitals often changes a share by 10 to 60% of itself, and typically moves a centre by 0.1 eV, or by 0.3 for an early metal's d and 0.7 for a metal's p."}, "notes": ["Our DFT code projects the states on free atoms' orbitals, made orthogonal by Löwdin's method, and our own script averages over energy, so counts and shares are approximate.", "A shell's centre is the mean energy of the middle 80% of its filled states, over all its element's atoms, and its marks are the means around their 10% and 90% points. Its count includes its share of the bonds, so a formally empty shell has one too.", "Energies are from the Fermi level, and states are counted down to −17 eV. A shell may have gaps between its marks, so its centre is a mean and needn't be a level. Weight in a distant band can pull a mark far out, and the centre too.", "Densities of states are of both spins, and are converged to about 5%, except beside narrow peaks and in dips. Those at the Fermi level are averaged over about 0.1 eV, so beside a steep edge they take in its tail.", "The rest of the states lies in shells that aren't named, such as most elements' outer s, or in no orbital, as between the atoms. Most metals' empty p shells aren't projected on, so their neighbours' counts and shares take in part of that weight.", "The d shell of Sc is wide enough to take in part of the neighbours' states, so its weight in the filled states and at the Fermi level can be too high."], "values": {"filled_shells": {"Sc 3d": {"electrons_per_atom": 2.0, "centre_eV": -1.88, "lower_mark_eV": -5.9, "upper_mark_eV": -0.3}, "Si 3p": {"electrons_per_atom": 3.1, "centre_eV": -3.32, "lower_mark_eV": -7.1, "upper_mark_eV": -1.4}}, "states_at_the_fermi_level_per_eV_per_atom": 0.49, "mean_states_per_eV_per_atom_in_ranges_from_the_fermi_level": {"−1.5 to 0 eV": 0.45, "−0.3 to 0 eV": 0.47, "0 to 0.3 eV": 0.5, "0 to 1.5 eV": 0.51}, "shares_at_the_fermi_level_percent": {"Sc 3d": 76, "Si 3p": 16, "the rest": 9}, "states_at_the_fermi_level_per_eV_per_atom_of_its_element": {"Sc 3d": 0.74, "Si 3p": 0.15}}, "structure": {"cell": {"a": 3.992, "b": 9.892, "c": 3.663}, "sites": [["Sc", "4c", 0, 0.139, 0.25], ["Si", "4c", 0, 0.4193, 0.25]], "relaxed_in": "r²SCAN", "starting_structure": "a calculated one from the Materials Project"}, "ground_state": {"method": "r²SCAN", "program": "our DFT code", "energy_above_hull_meV_per_atom": 0, "magnetic_order": "none"}, "notes_on_the_results": {"notes": ["Within 1.5 eV of the Fermi level the density of states, per eV and atom and averaged over about 0.1 eV, is highest (0.72) at +1.40 eV. Within 1.5 eV of the Fermi level it is lowest (0.23) at −1.45 eV."]}, "run_times": {"this_property": ["Our DFT code, r²SCAN single point with density of states (4 atoms, 10×10×10 k-mesh, 18×18×18 k-mesh for the density of states): 12 s on 16 vCPUs (Intel Xeon)."]}}